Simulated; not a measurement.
{"formula": "CaRhAs", "space_group": "P-62m", "property": "relaxed structure and formation energy", "method": {"name": "r²SCAN", "program": "dft", "known_error": "On compounds other than oxides and halides in our tests, it missed measured formation enthalpies by 0.06 eV per atom and volumes by 1.6% on average. Its competing phases and elements may have used any of our builds. Put on one zero, their energies agreed within 0.13 meV per atom in nine of ten, but about one magnetic run in fifty ended in another state."}, "notes": ["A learned potential took the relaxation's first steps, and DFT finished it. No distortion of lower symmetry was looked for, except any that an order of spins or orbitals brings, so the crystal may be unstable against one.", "The hull is built from a list of measured and predicted phases of these elements, in the same method. Most of those were relaxed by a learned potential and then loosely by DFT, which in a few left the potential's cell as it was.", "In our tests the cohesive energies of 22 transition metals missed by 0.4 eV per atom on average, and a compound carries its elements' errors in proportion.", "The states at the Fermi level are averaged over about 0.1 eV.", "A label such as As1 counts that element's sites, in the structure's order.", "The formation energy is relative to fcc Ca, fcc Rh and black As (not its usual form).", "Our list of phases has no other structure of this formula, so none was compared."], "structure": {"cell": {"a": 6.864, "c": 4.067}, "sites": [["Ca", "3f", 0.4209, 0, 0], ["Rh", "3g", 0.7699, 0, 0.5], ["As", "1a", 0, 0, 0], ["As", "2d", "1/3", "2/3", 0.5]], "relaxed_in": "r²SCAN", "before_relaxation": {"source": "a calculated one from the Alexandria database", "space_group": "P-62m", "cell": {"a": 6.928, "c": 4.067}, "sites": [["Ca", "3f", 0.4202, 0, 0], ["Rh", "3g", 0.7669, 0, 0.5], ["As", "1a", 0, 0, 0], ["As", "2d", "1/3", "2/3", 0.5]]}}, "values": {"formation_energy_eV_per_atom": -0.994, "energy_above_hull_meV_per_atom": 13, "cohesive_energy_eV_per_atom": 4.46, "band_gap_eV": 0.0, "states_at_fermi_level_per_eV_per_atom": 0.21, "unenhanced_sommerfeld_coefficient_mJ_per_K2_per_mol_of_atoms": 0.5, "density_g_per_cm3": 6.54, "volume_Å3_per_atom": 18.44, "magnetic_order": "none", "dimensions_of_bonding": 3, "is_polar": false, "nearest_neighbours_Å": {"Rh–As": 2.57, "Ca–As": 2.89}, "neighbours": {"Ca": "5 As at 2.89 Å and 6 Rh (2 at 3.14 and 4 at 3.23 Å)", "Rh": "4 As (2 at 2.57 and 2 at 2.71 Å), 2 Rh at 2.74 Å and 6 Ca (2 at 3.14 and 4 at 3.23 Å) [RhAs₄ tetrahedron, angles 94 to 115°]", "As1": "6 Rh at 2.57 Å and 3 Ca at 2.89 Å", "As2": "3 Rh at 2.71 Å and 6 Ca at 2.89 Å [AsRh₃Ca₆ tricapped trigonal prism]"}, "shortest_distances_of_other_pairs_Å": {"Ca–Ca": 3.56}, "lowest_mixture_of_other_formulas": [{"formula": "Ca5Rh19As12", "space_group": "P-62m", "share_of_atoms": 0.462, "formation_energy_eV_per_atom": -0.804, "structure_is_by_analogy": true}, {"formula": "Ca3Rh2As2", "space_group": "Pbcm", "share_of_atoms": 0.314, "formation_energy_eV_per_atom": -1.043, "structure_is_from": "Alexandria"}, {"formula": "Ca3As2", "space_group": "Pnma", "share_of_atoms": 0.224, "formation_energy_eV_per_atom": -1.376, "structure_is_from": "our own calculations"}], "energy_above_that_mixture_meV_per_atom": 13}, "notes_on_the_results": {"notes": ["Through its 5 As, Ca shares edges with 6 Ca and 6 Rh, and corners with 10 Ca (Ca–As–Ca 120 to 138°) and 6 Rh. Through its 4 As, Rh shares edges with 6 Ca and 2 Rh, and corners with 6 Ca and 10 Rh (Rh–As–Rh 104 to 144°).", "The relaxed crystal is itself among the listed phases, one from Alexandria.", "No lower state came from starting with parallel spins.", "Its electrons could fill whole bands, but these overlap the next by at least 1.91 eV."]}, "run_times": {"relaxation_and_ground_state": ["The learned potential PET-MAD, first guess at the structure, which DFT may not use (9 atoms): 21 s on 4 vCPUs (AMD EPYC).", "r²SCAN single point, 5 runs (9 atoms): from 8 s (225 k-points, light settings) to 18 s (588 k-points) on 4 vCPUs (AMD EPYC), summing to 72 s.", "r²SCAN relaxation (9 atoms, 324 k-points, 5 steps): 25 s on 4 vCPUs (AMD EPYC).", "r²SCAN single point with band energies (9 atoms, 360 k-points, bands at 134 k-points): 14 s on 16 vCPUs (AMD EPYC).", "Together these used 12 vCPU-minutes."]}}